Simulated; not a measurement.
{"formula": "EuHCl", "space_group": "P4/nmm", "property": "electric field gradients and quadrupole couplings", "method": {"name": "r²SCAN", "program": "dft", "known_error": "In our tests on 74 crystals, none a known magnet or with a U, 83 quadrupole couplings lay typically 10% from the measured ones, but small ones can be far off, and in four salts with nearly degenerate d orbitals Fe's Mössbauer splittings were mostly 1.6 to 3 times too large."}, "notes": ["The gradients are for atoms at rest. Vzz is the tensor's principal value of largest size. A coupling is the size of eQVzz/h, for the isotope's tabulated quadrupole moment Q (Stone, IAEA, INDC(NDS)-0833, 2021).", "Spin–orbit coupling is left out, which can move the gradients at and beside Eu. In our tests it moved some heavy elements' by next to nothing, and Bi's in Bi₂Se₃ by over half.", "We haven't compared a gradient at Eu with measurement, so the known error doesn't cover it.", "The gradients are those of the magnetic state, whose order, uneven filling of the orbitals or slight distortion can give a site a gradient or an asymmetry that the structure's symmetry forbids. Where it makes a site's atoms differ, the largest is given. An NQR line leaves out the hyperfine field of that order, which would split it.", "Our tests had no ²H.", "The remaining notes are on the crystal's structure and ground state.", "r²SCAN can make the volume of a compound of divalent Eu 5% too small.", "r²SCAN puts europium's filled 4f states too high, so the real gap may be much wider than r²SCAN's.", "r²SCAN can choose the wrong magnetic order, or give one to a crystal that really has none."], "structure": {"origin_choice": 2, "cell": {"a": 4.013, "c": 6.926}, "sites": [["Eu", "2c", 0.25, 0.25, 0.201], ["H", "2a", 0.75, 0.25, 0], ["Cl", "2c", 0.25, 0.25, 0.6491]], "relaxed_in": "r²SCAN", "starting_structure": "a calculated one from the Materials Project"}, "values": {"sites": {"Eu": {"Vzz_1e21_V_per_m2": 1.69, "asymmetry": 0.0, "isotope": "151Eu", "quadrupole_coupling_size_MHz": 36.8, "highest_NQR_line_MHz": 11.1}, "H": {"Vzz_1e21_V_per_m2": 0.015, "asymmetry": 0.0, "isotope": "2H", "quadrupole_coupling_size_MHz": 0.0011, "highest_NQR_line_MHz": 0.0008}, "Cl": {"Vzz_1e21_V_per_m2": -1.12, "asymmetry": 0.0, "Vzz_axis": "along c (towards a neighbouring Eu)", "isotope": "35Cl", "quadrupole_coupling_size_MHz": 2.21, "highest_NQR_line_MHz": 1.11}}}, "ground_state": {"method": "r²SCAN", "program": "dft", "energy_above_hull_meV_per_atom": 0, "magnetic_order": "ferromagnetic"}, "notes_on_the_results": {"notes": ["By Löwdin's projections, Cl's p orbital along the axis of Vzz holds 1.81 electrons, and the two across it 1.80 each on average. These counts move charge from anions to cations, so they compare only between sites with like neighbours, and to about 0.03 electron. In our tests an imbalance of under 0.2 electron followed the gradient poorly."]}, "run_times": {"this_property": ["r²SCAN single point with electric field gradients (6 atoms, 864 k-points, spin-polarised): 40 s on 4 vCPUs (AMD EPYC).", "r²SCAN single point (6 atoms, 864 k-points, spin-polarised): 34 s on 4 vCPUs (AMD EPYC).", "Together these used 4.9 vCPU-minutes."]}}